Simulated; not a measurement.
{"formula": "Ba3CoNb2O9", "space_group": "P-3m1", "property": "surface energy and band edges", "of": {"face": "(1 0 -1 1)", "terminations": ["half a plane of CoO2, with BaO at 0.69 Å beneath it as cut", "half a plane of CoO2, with BaO at 0.69 Å beneath it as cut"]}, "method": {"name": "r²SCAN+U (U = 2.3 eV on Co) on a slab, with HSE06 for the band edges that are marked so", "program": "dft", "known_error": "Magnets with a gap are untested, and on ten faces of other crystals ionisation energies were on average 0.8 eV too low in r²SCAN and 0.4 eV off in HSE06, and up to 1.7 and 1.1 too low. No slab in those tests had a U."}, "notes": ["The slab was started in the crystal's magnetic order, and no other was tried at the face.", "The moments are sizes, for each element's outermost atoms, however deep those lie. Each is within a sphere whose radius is about 0.4 of its atom's shortest bond, so a change in that bond at the face changes the value by that alone.", "The cut leaves half of one plane on each side, and a face that ends in a whole plane can have very different values.", "The cut breaks 23.8 Ba–O (2.88 to 2.91 Å), 6.0 Co–O (2.13 Å) and 4.0 Nb–O (2.09 Å) bonds per nm², for the two new faces together.", "The slab's two sides end in the same planes, but their atoms may lie differently, so its energy and stress are their means, and any pair of numbers has one for each.", "The slab is bare and stoichiometric. A learned potential (PET-OMat) chose its cut and starting positions, from which r²SCAN+U relaxed it, with its middle held. A reconstruction may have been missed.", "The remaining notes are on the crystal's structure and ground state.", "In our tests on oxides, the gap in r²SCAN with a U missed measured ones by 0.5 eV on average, and was about as often too wide as too narrow.", "r²SCAN+U can choose the wrong magnetic order, or give one to a crystal that really has none."], "caution": "Some of these results are doubtful; see the notes after them.", "values": {"mean_surface_energy_J_per_m2": 1.13, "ionisation_energy_eV": [5.15, 5.18], "electron_affinity_eV": [2.61, 2.64], "ionisation_energy_hse06_eV": [5.6, 5.64], "electron_affinity_hse06_eV": [2.23, 2.28], "mean_tensile_surface_stress_averaged_over_directions_N_per_m": -0.4, "outer_atoms_move_out_from_slab_middle_A": [{"Co": -0.61, "O": -0.36}, {"Co": -0.61, "O": -0.36}], "moment_within_spheres_of_topmost_atoms_μB": [{"Co": 2.35}, {"Co": 2.35}], "their_moment_within_spheres_in_the_crystal_μB": [{"Co": 2.65}, {"Co": 2.65}]}, "structure": {"cell": {"a": 5.783, "c": 7.114}, "sites": [["Ba", "1a", 0, 0, 0], ["Ba", "2d", "1/3", "2/3", 0.3357], ["Co", "1b", 0, 0, 0.5], ["Nb", "2d", "1/3", "2/3", 0.8227], ["O", "3e", 0.5, 0, 0], ["O", "6i", 0.1722, 0.8278, 0.6753]], "relaxed_in": "r²SCAN+U (U = 2.3 eV on Co)", "starting_structure": "a calculated one from the Materials Project", "slab": {"atoms": 150, "thickness_A": 20.5, "surface_cell": {"a": 9.17, "b": 11.57, "gamma": 108.4}}}, "ground_state": {"method": "r²SCAN+U", "program": "dft", "energy_above_hull_meV_per_atom": 0, "magnetic_order": "antiferromagnetic"}, "notes_on_the_results": {"notes": ["In HSE06 the crystal and the slab may have their open shells in different states, so its band edges are less sure.", "In the slab's middle, the orbitals that have a U started from the crystal's own filling. Near its faces they went on from a thinner slab's, which had started from that too. The free atoms were slightly shaken. Some or all of the outer Co ions ended in another filling than the crystal's. The outer ions' other fillings weren't searched, and one may lie lower."]}, "run_times": {"this_property": ["The learned potential PET-OMat, first guess at the structure, which DFT may not use (30 atoms): 8 s on 4 vCPUs (Intel Xeon).", "The learned potential PET-OMat, screening and relaxations of candidate slabs, 4 runs: from 87 s (at most 96 atoms, 1 face) to 4.5 min (at most 200 atoms, 4 faces) on 16 vCPUs, summing to 12 min.", "r²SCAN+U relaxation in a fixed cell, 9 runs (spin-polarised): from 69 s (30 atoms, 32 k-points, 6 steps) to 22 min (150 atoms, 4 k-points, cell with vacuum, 9 steps) on 16 vCPUs (AMD EPYC), summing to 56 min.", "r²SCAN+U single point, 13 runs (spin-polarised): from 13 s (30 atoms, 40 k-points) to 11 min (150 atoms, 6 k-points, cell with vacuum) on 16 vCPUs (AMD EPYC), summing to 36 min.", "r²SCAN+U single point with band energies, 4 runs (spin-polarised): from 9 s (30 atoms, 18 k-points, bands at 1 k-point) to 12 min (150 atoms, 6 k-points, bands at 14 k-points, cell with vacuum) on 16 vCPUs (AMD EPYC), summing to 28 min.", "HSE06 single point with band energies (30 atoms, 18 k-points, bands at 4 k-points, spin-polarised): 72 s on 16 vCPUs (AMD EPYC).", "HSE06 single point, with its SCF unconverged, 2 runs (60 atoms, 6 k-points, spin-polarised, cell with vacuum): 14 to 26 min each on 16 vCPUs (AMD EPYC).", "HSE06 single point, with its SCF unconverged (90 atoms, 4 k-points, spin-polarised, cell with vacuum): 50 min on 32 vCPUs (Intel Xeon).", "HSE06 single point (90 atoms, 4 k-points, spin-polarised, cell with vacuum): 15 h on 32 vCPUs (Intel Xeon).", "HSE06 single point (60 atoms, 3 k-points, spin-polarised, cell with vacuum): 84 min on 16 vCPUs (AMD EPYC).", "Together these used 580 vCPU-hours.", "These runs were for 3 cuts of its faces together."]}}